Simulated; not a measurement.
{"series": "Loss of H from CHₙCl₄₋ₙ as a radical, in the gas", "what_changes": "the number of H ligands, n", "about": "These values are gathered from the members' own records, and the series may have further members that aren't given here. A pair of members is compared in the methods that have both. The methods disagree on it if two put it in opposite orders, each by more than any stated margin, and it's otherwise too close to tell if one is within that margin. Signs are counted likewise. A percentage is null where the mean size is within the margin. Agreement between methods doesn't show that they're right.", "quantities": [{"quantity": "the reaction's enthalpy at 298 K, in kJ/mol", "methods_and_checks": ["Single points, in Gaussian bases, on PBE0-D3(BJ) structures, with shared vibrational and spin–orbit terms. CCSD(T) is in a triple-zeta basis, with MP2's correction to quadruple zeta. A member may never have been made. The check that follows covers only the members that are marked as within it. On 36 measured main-group bond enthalpies (nearly all to H, halogens or alkyls, and none of them to Ga or In), ωB97M-V is off by a mean of 10 kJ/mol (3.1%), and passes the marks that were set beforehand."], "members": [{"member": "CHCl3", "note": "It's within the check.", "ωB97M-V": 389.9, "PBE0-D3(BJ)": 369.3, "r²SCAN-D4": 364.1, "ωB97M(2)": 391.5, "CCSD(T)": 391.7}, {"member": "CH2Cl2", "note": "It's within the check.", "ωB97M-V": 400.1, "PBE0-D3(BJ)": 382.1, "r²SCAN-D4": 376.1, "ωB97M(2)": 401.9, "CCSD(T)": 401.6}, {"member": "CH3Cl", "note": "It's within the check.", "ωB97M-V": 414.4, "PBE0-D3(BJ)": 399.3, "r²SCAN-D4": 392.8, "ωB97M(2)": 416.4, "CCSD(T)": 414.6}, {"member": "CH4", "note": "It's within the check.", "ωB97M-V": 438.7, "PBE0-D3(BJ)": 426.1, "r²SCAN-D4": 419.3, "ωB97M(2)": 440.6, "CCSD(T)": 436.2}], "agreement": {"margin": 4.0, "all methods": {"on_each_member's_sign": {"agree": 4, "disagree": 0}, "on_each_pair's_order": {"agree": 6, "disagree": 0}}, "PBE0-D3(BJ) against ωB97M-V": {"on_each_member's_sign": {"agree": 4, "disagree": 0}, "on_each_pair's_order": {"agree": 6, "disagree": 0}, "mean_difference": -16.6, "mean_absolute_difference_as_percent_of_the_mean_size": 4.0, "mean_absolute_difference_in_changes_between_members_as_percent_of_their_mean_size": 16.7}, "r²SCAN-D4 against ωB97M-V": {"on_each_member's_sign": {"agree": 4, "disagree": 0}, "on_each_pair's_order": {"agree": 6, "disagree": 0}, "mean_difference": -22.7, "mean_absolute_difference_as_percent_of_the_mean_size": 5.5, "mean_absolute_difference_in_changes_between_members_as_percent_of_their_mean_size": 13.4}, "ωB97M(2) against ωB97M-V": {"on_each_member's_sign": {"agree": 4, "disagree": 0}, "on_each_pair's_order": {"agree": 6, "disagree": 0}, "mean_difference": 1.83, "mean_absolute_difference_as_percent_of_the_mean_size": 0.4, "mean_absolute_difference_in_changes_between_members_as_percent_of_their_mean_size": 0.8}, "CCSD(T) against ωB97M-V": {"on_each_member's_sign": {"agree": 4, "disagree": 0}, "on_each_pair's_order": {"agree": 6, "disagree": 0}, "mean_difference": 0.25, "mean_absolute_difference_as_percent_of_the_mean_size": 0.4, "mean_absolute_difference_in_changes_between_members_as_percent_of_their_mean_size": 8.8}}}, {"quantity": "the length of the bond that breaks, in Å", "methods_and_checks": ["Relaxed in PBE0-D3(BJ), in the DFT code. On 33 measured gas-phase bond lengths, PBE0-D3(BJ) is off by a mean of 0.009 Å (0.5%), and passes the marks that were set beforehand."], "members": [{"member": "CHCl3", "PBE0-D3(BJ)": 1.084}, {"member": "CH2Cl2", "PBE0-D3(BJ)": 1.085}, {"member": "CH3Cl", "PBE0-D3(BJ)": 1.086}, {"member": "CH4", "PBE0-D3(BJ)": 1.089}]}]}